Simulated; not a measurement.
{"formula": "GeSi3", "space_group": "P-4m2", "property": "pair of antisites", "of": {"defect": "Ge and Si on each other's sites", "charge": 0}, "method": {"name": "r²SCAN supercell, relaxed in a fixed cell", "program": "dft", "known_error": "It wasn't checked against measurement; in seven tests a larger cell changed it by up to 0.34 eV, and may change it by more where the two atoms aren't neighbours or leave their sites."}, "notes": ["Two nearby atoms of unlike elements, from among Ge and Si, were exchanged in a supercell of 64 atoms that repeats every 11.0 Å, and all atoms were relaxed in the fixed cell.", "Only the neutral defect was calculated, though in a crystal with a gap a charged one may cost less.", "An element's sites are numbered in the order in which the structure lists them."], "structure": {"cell": {"a": 3.885, "c": 5.493}, "sites": [["Ge", "1a", 0, 0, 0], ["Si", "1c", 0.5, 0.5, 0.5], ["Si", "2g", 0, 0.5, 0.2549]], "relaxed_in": "r²SCAN", "starting_structure": "an ordered model of a disordered alloy, made by putting other elements into a structure from the Materials Project or the Crystallography Open Database and relaxing it with the learned potential PET-OMat"}, "values": {"energy_to_exchange_two_nearby_atoms_eV": -0.02}, "ground_state": {"method": "r²SCAN", "program": "dft", "energy_above_hull_meV_per_atom": 8, "magnetic_order": "none"}, "notes_on_the_results": {"notes": ["The cheapest pair is Ge–Si2 (2.39 Å), whose exchange takes −0.02 eV. Since that is below zero, the crystal is lower with some atoms exchanged than in this order.", "The mean distance to the atoms that were nearest to each site goes from 2.39 to 2.37 Å with Si on Ge's site (3 Si and 1 Ge) and from 2.38 to 2.41 Å with Ge on Si2's site (3 Si and 1 Ge).", "The crystal's gap in r²SCAN is 0.55 eV, and the swap leaves no level deep in it, and no free electrons or holes.", "A learned potential (PET-OMat) gave DFT its first guesses, and found no other low minimum by pushing the atoms around this pair, leaving aside any in which it goes back. Also relaxed: Ge–Si1 (3.88 Å), 0.01 eV higher.", "The remaining notes are on the crystal's structure and ground state.", "At its size, the gap in r²SCAN is typically 20 to 40% too narrow, by our tests, and can be under half the real one."]}, "run_times": {"this_property": ["The learned potential PET-OMat, relaxations of a supercell with an antisite pair (64 atoms, 2 defect positions): 20 s on 16 vCPUs (Intel Xeon).", "r²SCAN relaxation in a fixed cell, 3 runs (64 atoms, 16 k-points, 4 steps): 29 to 41 s each on 16 vCPUs (AMD EPYC), summing to 1.8 min.", "r²SCAN single point, 6 runs (64 atoms): from 37 s (32 k-points) to 80 s (16 k-points, spin-polarised) on 16 vCPUs (AMD EPYC), summing to 5.7 min.", "r²SCAN single point, 2 runs (4 atoms): 5 s (256 k-points) and 6 s (512 k-points) on 4 vCPUs (AMD EPYC).", "Together these used 2.1 vCPU-hours.", "Its runs, timed or not, include those on the perfect crystal."]}}